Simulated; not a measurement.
{"formula": "TiAu4", "space_group": "I4/m", "property": "surface energy and work function", "of": {"face": "(1 2 1)", "termination": "TiAu4, with TiAu4 at 2.36 Å beneath it as cut"}, "method": {"name": "r²SCAN on a slab", "program": "dft"}, "notes": ["The cut breaks 25.0 Au–Au (2.81 to 3.01 Å) and 16.6 Ti–Au (2.85 to 2.90 Å) bonds per nm², for the two new faces together.", "The slab is bare and stoichiometric. A learned potential (PET-OMat) chose its cut and starting positions, from which r²SCAN relaxed it.", "The values leave out spin–orbit coupling."], "caution": "Some of these results are doubtful; see the notes after them.", "values": {"surface_energy_J_per_m2": null, "work_function_eV": null}, "structure": {"cell": {"a": 6.511, "c": 4.008}, "sites": [["Ti", "2a", 0, 0, 0], ["Au", "8h", 0.2061, 0.3949, 0]], "relaxed_in": "r²SCAN", "starting_structure": "a calculated one from the Materials Project", "slab": {"atoms": 50, "thickness_A": 11.8, "surface_cell": {"a": 7.65, "b": 10.04, "gamma": 69.9}}}, "ground_state": {"method": "r²SCAN", "program": "dft", "energy_above_hull_meV_per_atom": 0, "magnetic_order": "antiferromagnetic"}, "notes_on_the_results": {"notes": ["The slab, or the cell that it's set against, may not have kept the crystal's state of spins and orbitals. So its figures are unreliable, and none is given as a value.", "The remaining notes are on the crystal's structure and ground state.", "Learned potentials relaxed some other structures of this formula and put them higher, and DFT didn't calculate them, so one may still be lower.", "Only some starts reach its moments, and DFT often gives such a metal moments that the real one lacks, so this one's may not be real."], "on_the_method": {"known_error": "None applies, since it gives no value."}}, "run_times": {"this_property": ["The learned potential PET-OMat, first guess at the structure, which DFT may not use (10 atoms): 7 s on 4 vCPUs (AMD EPYC).", "The learned potential PET-OMat, screening and relaxations of candidate slabs, 3 runs (at most 96 atoms): from 39 s (1 face) to 1.8 min (15 faces) on 16 vCPUs, summing to 3.2 min.", "r²SCAN relaxation in a fixed cell, 6 runs (spin-polarised, cell with vacuum): from 5.8 min (30 atoms, 36 k-points, 4 steps) to 2.2 h (40 atoms, 30 k-points, 6 steps) on 16 vCPUs, summing to 6.7 h.", "r²SCAN single point, 4 runs (spin-polarised, cell with vacuum): from 7.9 min (50 atoms, 48 k-points) to 38 min (40 atoms, 72 k-points) on 32 vCPUs (AMD EPYC), summing to 83 min.", "r²SCAN single point, 4 runs (spin-polarised): from 72 s (10 atoms, 1,260 k-points) to 11 min (30 atoms, 84 k-points, cell with vacuum) on 16 vCPUs, summing to 18 min.", "Together these used 157 vCPU-hours.", "These runs were for 5 cuts of its faces together."]}}